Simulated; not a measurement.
{"formula": "Tl2CrF6", "space_group": "P-3m1", "property": "magnetic ground state among collinear orders", "method": {"name": "r²SCAN+U (U = 1 eV on Cr)", "program": "dft", "known_error": "On oxides and halides with a U in our tests, it told rightly whether a magnet has a net moment or is an antiferromagnet in 158 of 184, missed measured ordered moments by 0.3 μB on average, and gave an order to 10 of 11 that really have none. Its competing phases and elements may have used any of our builds. Put on one zero, their energies agreed within 0.13 meV per atom in nine of ten, but about one magnetic run in fifty ended in another state."}, "notes": ["The moments are spins alone, and a site's is that within a sphere whose radius is about 0.4 of its atom's shortest bond.", "The values with spin–orbit coupling rest on a further run, with no atom moved and the spins started along c. All the others leave it out.", "In our tests on five chlorides and bromides, the gap in r²SCAN with a U was up to 1.5 eV too narrow. We have tested no fluoride, whose gap may be several eV too narrow."], "caution": "Some of these results are doubtful; see the notes after them.", "structure": {"cell": {"a": 5.858, "c": 4.761}, "sites": [["Tl", "2d", "1/3", "2/3", 0.3], ["Cr", "1a", 0, 0, 0], ["F", "6i", 0.1494, 0.8506, 0.7836]], "relaxed_in": "r²SCAN+U (U = 1 eV on Cr)", "starting_structure": "a calculated one from the Alexandria database"}, "values": {"magnetic_order": "antiferromagnetic", "kind_of_order_is_decided_in_this_method": false, "net_moment_μB_per_formula_unit": 0.0, "site_moments_μB": {"Cr": [1.64, -1.64]}, "with_spin_orbit": {"sizes_of_spin_moments_μB": {"Cr": 1.64}}, "without_it_on_the_same_k_points": {"sizes_of_spin_moments_μB": {"Cr": 1.64}}, "list_of_orders": [{"order": "the ground state's order (spins opposed in all of the Cr–Cr pairs at 4.76 Å and 2/3 at 5.86 Å)", "energy_meV_per_magnetic_atom": -0.5}, {"order": "parallel spins", "energy_meV_per_magnetic_atom": 0}, {"order": "spins opposed in none of the Cr–Cr pairs at 4.76 Å and 2/3 at 5.86 Å", "energy_meV_per_magnetic_atom": 0.1}, {"order": "spins opposed in all of the Cr–Cr pairs at 4.76 Å and none at 5.86 Å", "energy_meV_per_magnetic_atom": 0.1}]}, "ground_state": {"method": "r²SCAN+U", "program": "dft", "energy_above_hull_meV_per_atom": 49}, "notes_on_the_results": {"notes": ["By their coarse meshes of k-points, the list's energies can be several meV off.", "The lowest orders that were compared lie within 1 meV per magnetic atom of each other, so in this method the crystal would order only below about 10 K, if at all, unless other pairs of spins couple more strongly.", "The magnetic order is undecided, since the lowest states are too close to rank with confidence. One of them has a net moment of 2.0 μB per formula unit, and the values are for another. Spins are opposed in all of the Cr–Cr pairs at 4.76 Å and in 2/3 at 5.86 Å. The spins form alternating (011) layers, 3.5 Å apart.", "This is the lowest state found from five collinear starts. The list's distances and energies, per Cr, are from rougher runs with fewer k-points, on the structure relaxed from parallel spins. With the full k-points, and relaxed only where that promised a gain, this state lies 0.5 meV per Cr below parallel spins. Relaxing this order promised next to no gain, so its structure is the one to which the parallel start relaxed. The gap depends on the order: in r²SCAN+U and on the same k-points, another state, with a net moment of 2.0 μB per formula unit, has a gap that is 0.20 eV narrower. The list leaves out the state without moments, which lies at +2020.", "The electrons with a U may settle in several states, and this is the lowest that a search found in this cell."]}}